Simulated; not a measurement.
{"formula": "AgCuCdSiTe4", "space_group": "I-4", "property": "Seebeck coefficient against doping and temperature", "of": {"carriers": "holes"}, "method": {"name": "Boltzmann equation at a constant relaxation time, on HSE06's bands with spin–orbit coupling, as our own script fitted them to its levels and r²SCAN's", "program": "The DFT code and BoltzTraP2 26.3.1", "known_error": "In our tests on 16 doped crystals with gaps under 1 eV in r²SCAN, it missed 66 measured coefficients by 20 μV/K in the median, and nine in ten by under 70."}, "notes": ["BoltzTraP2 interpolated the bands from 205 k-points that symmetry leaves distinct, and misses further points near the edges by about 1 meV.", "Each mass is that of one parabolic band with as many holes and the same conductivity or Seebeck coefficient.", "The values without an axis are for grains of all orientations side by side.", "While one sign of carrier conducts, the coefficient depends on how the relaxation time changes with energy, and not on its length. The second set of values has scattering in proportion to the density of states, which in doped crystals missed measurements by more, nearly always falling short, and sometimes had the wrong sign.", "Doping only moves the Fermi level in the static crystal's bands, which is crude at 10²¹ per cm³. Phonon drag and polarons are left out, and whether the crystal can be so doped or so heated isn't calculated.", "The remaining notes are on the crystal's structure and ground state.", "r²SCAN+rVV10 puts Cu's and Ag's filled d levels too high, so such a compound's gap is typically 0.6 to 1.1 eV too narrow, and can close.", "With spin–orbit coupling a gap in r²SCAN+rVV10 is usually too narrow, so it needn't be nearer the real one than the gap without."], "caution": "Some of these results are doubtful; see the notes after them.", "values": {"net_doping_per_cm3": [1e+18, 1e+19, 1e+20, 1e+21], "seebeck_coefficient_microvolt_per_K": {"300 K": [445, 253, 93, 33], "600 K": [542, 346, 166, 68], "900 K": [588, 410, 224, 98]}, "seebeck_coefficient_with_scattering_by_density_of_states_microvolt_per_K": {"300 K": [378, 195, 53, 5], "600 K": [476, 281, 106, 9], "900 K": [434, 334, 150, 20]}, "seebeck_coefficient_by_axis_microvolt_per_K": {"a": {"300 K": [446, 254, 94, 34], "600 K": [544, 348, 168, 71], "900 K": [589, 414, 228, 103]}, "c": {"300 K": [444, 250, 91, 31], "600 K": [539, 343, 163, 60], "900 K": [586, 405, 219, 87]}}, "conductivity_over_relaxation_time_1e18_per_ohm_m_s": {"300 K": [0.062, 0.61, 5.7, 41], "600 K": [0.057, 0.56, 5.3, 40], "900 K": [0.053, 0.51, 4.9, 38]}, "conductivity_over_relaxation_time_by_axis_1e18_per_ohm_m_s": {"a": {"300 K": [0.059, 0.58, 5.5, 41], "600 K": [0.055, 0.54, 5.2, 40], "900 K": [0.051, 0.5, 4.8, 39]}, "c": {"300 K": [0.068, 0.67, 6.1, 42], "600 K": [0.061, 0.61, 5.7, 40], "900 K": [0.055, 0.54, 5.1, 37]}}, "undoped_seebeck_coefficient_microvolt_per_K": {"600 K": -418, "900 K": -261}, "undoped_seebeck_coefficient_with_scattering_by_density_of_states_microvolt_per_K": {"600 K": -766, "900 K": -493}, "undoped_seebeck_coefficient_by_axis_microvolt_per_K": {"a": {"600 K": -455, "900 K": -298}, "c": {"600 K": -338, "900 K": -177}}, "undoped_conductivity_over_relaxation_time_1e18_per_ohm_m_s": {"600 K": 0.00028, "900 K": 0.013}, "undoped_conductivity_over_relaxation_time_by_axis_1e18_per_ohm_m_s": {"a": {"600 K": 0.00028, "900 K": 0.013}, "c": {"600 K": 0.00026, "900 K": 0.012}}, "undoped_carriers_of_each_sign_per_cm3": {"600 K": 1300000000000000.0, "900 K": 7.4e+16}, "fermi_level_below_the_valence_band_top_eV": {"300 K": [-0.06, 0.0, 0.11, 0.39], "600 K": [-0.19, -0.07, 0.08, 0.38], "900 K": [-0.34, -0.16, 0.04, 0.35]}, "conductivity_mass_in_electron_masses": {"300 K": [0.46, 0.46, 0.49, 0.68], "600 K": [0.5, 0.5, 0.53, 0.7], "900 K": [0.55, 0.55, 0.57, 0.73]}, "seebeck_mass_in_electron_masses": {"300 K": [0.69, 0.69, 0.71, 1.1], "600 K": [0.73, 0.73, 0.77, 1.2], "900 K": [0.81, 0.81, 0.85, 1.2]}, "highest_power_factor_over_relaxation_time_1e10_W_per_m_K2_s": {"300 K": 5.3, "600 K": 18, "900 K": 37}, "doping_at_that_power_factor_per_cm3": {"300 K": 5e+19, "600 K": 1e+21, "900 K": 1e+21}, "seebeck_coefficient_at_that_power_factor_microvolt_per_K": {"300 K": 136, "600 K": 68, "900 K": 98}, "with_a_coefficient_of_at_least_100_microvolt_per_K": {"highest_power_factor_over_relaxation_time_1e10_W_per_m_K2_s": {"600 K": 16, "900 K": 37}, "doping_at_that_power_factor_per_cm3": {"600 K": 3e+20, "900 K": 9e+20}, "seebeck_coefficient_at_that_power_factor_microvolt_per_K": {"600 K": 101, "900 K": 101}}, "gap_of_these_bands_eV": 0.96}, "structure": {"cell": {"a": 6.231, "c": 12.021}, "sites": [["Ag", "2a", 0, 0, 0], ["Cu", "2b", 0, 0, 0.5], ["Cd", "2c", 0, 0.5, 0.25], ["Si", "2d", 0, 0.5, 0.75], ["Te", "8g", 0.2151, 0.2581, 0.6214]], "relaxed_in": "r²SCAN+rVV10", "starting_structure": "a calculated one from the Open Quantum Materials Database"}, "ground_state": {"method": "r²SCAN+rVV10", "program": "dft", "energy_above_hull_meV_per_atom": 12, "magnetic_order": "none"}, "notes_on_the_results": {"notes": ["The bands are r²SCAN's, corrected by a fit to HSE06's own levels at 35 k-points. Near the edges the fit misses a point that is left out of it by about 3 meV, on average.", "The bands have a gap of 0.96 eV, against a gap of 0.50 eV in r²SCAN with spin–orbit coupling. HSE06 was made self-consistent on a thin k-mesh, which can widen a narrow gap by about 0.05 eV.", "Within 0.3 eV of their top, the valence bands have maxima at Γ (one valley, shared by 2 bands).", "The undoped crystal's own electrons and holes change the coefficient by 10 μV/K or more up to 10¹⁸ per cm³ at 900 K, and the second set's often at heavier doping and lower temperature too. Those values hang on the gap, and on giving electrons and holes the same relaxation time.", "The undoped values hang on the gap, and the coefficient above all on the assumption that electrons and holes have the same relaxation time. At 600 and 900 K they hold only for a perfect crystal, since a real one's defects can outnumber so few carriers. At 300 K the gap is too wide for the sums to give them.", "The highest power factor is sought among the dopings of 10¹⁷ to 10²¹ per cm³ that give the coefficient the carriers' own sign, and leave the Fermi level within 0.5 eV of the gap. At 600 and 900 K it is still rising at one of those limits. At 600 and 900 K its coefficient is under 100 μV/K in size, so the carriers' own conduction of heat would leave a poor thermoelectric."]}, "run_times": {"this_property": ["r²SCAN single point, 2 runs (8 atoms): 13 s (36 k-points) and 16 s (200 k-points) on 4 vCPUs.", "r²SCAN single point with band energies, 2 runs (8 atoms, 5×5×5 k-mesh): 21 s (bands at 3 k-points) and 62 s (bands at 87 k-points) on 4 vCPUs (Intel Xeon).", "r²SCAN+SOC single point with band energies, 7 runs (8 atoms, 75 k-points): from 13 s (bands at 10 k-points) to 36 s (bands at 83 k-points) on 16 vCPUs, summing to 2.8 min.", "Gaussian-process model of a hybrid's correction to the bands, 3 runs: 1 to 2 s each on 4 vCPUs (AMD EPYC), summing to 4 s.", "HSE06+SOC single point with band energies, 2 runs (8 atoms, 16 k-points, light settings): 3.4 min (bands at 12 k-points) and 4.5 min (bands at 18 k-points) on 16 vCPUs (AMD EPYC).", "BoltzTraP2, band interpolation and Boltzmann transport (8 atoms, 10 bands, 205 irreducible k-points): 10 s on 4 vCPUs (AMD EPYC).", "BoltzTraP2, band interpolation and search for valleys (8 atoms, 10 bands, 205 irreducible k-points): 9 s on 4 vCPUs (AMD EPYC).", "Together these used 3.0 vCPU-hours."]}}